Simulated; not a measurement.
{"formula": "MgMnF6", "space_group": "R-3", "property": "orbital make-up of the electronic states", "method": {"name": "r²SCAN+U (U = 1.7 eV on Mn), with Löwdin's projections of the states", "program": "our DFT code", "known_error": "In our tests on eleven compounds of Cr to Ni, VASP's U, which acts on other orbitals than our DFT code's, gave the d states 1 to 9 points more of the valence edge, in one made the lowest empty state another band's, and moved the d states' centre up by up to 0.4 eV and the anion's p down by up to 0.6 in the five where those were compared, while another choice of orbitals often changes a share by 10 to 60% of itself."}, "notes": ["Our DFT code projects the states on free atoms' orbitals, made orthogonal by Löwdin's method, and our own script averages over energy, so counts and shares are approximate.", "A shell's centre is the mean energy of the middle 80% of its filled states, over all its element's atoms, and its marks are the means around their 10% and 90% points. Its count includes its share of the bonds, so a formally empty shell has one too.", "What a shell has below the lowest energy that is counted, as in the 2s bands of N, O and F, is left out, so its count can be short.", "Energies are from the valence-band top, and states are counted down to −12 eV. A shell may have gaps between its marks, so its centre is a mean and needn't be a level. Weight in a distant band can pull a mark far out, and the centre too.", "The U lowers the filled states of the shell that it acts on and raises the empty ones, so these figures depend on its size.", "The shares of the highest filled and the lowest empty state are means over any states that are degenerate with them. Those within 0.3 eV can differ, since a flatter band nearby can outweigh that state.", "The rest of the states lies in shells that aren't named, such as most elements' outer s, or in no orbital, as between the atoms. Most metals' empty p shells aren't projected on, so their neighbours' counts and shares take in part of that weight.", "The remaining notes are on the crystal's structure and ground state.", "In our tests on five chlorides and bromides, the gap in r²SCAN with a U was up to 1.5 eV too narrow. We have tested no fluoride, whose gap may be several eV too narrow.", "r²SCAN+U can choose the wrong magnetic order, or give one to a crystal that really has none."], "caution": "The crystal's structure or ground state is in some doubt; see the notes after the results.", "structure": {"cell": {"a": 4.965, "c": 13.161}, "sites": [["Mg", "3a", 0, 0, 0], ["Mn", "3b", 0, 0, 0.5], ["F", "18f", 0.0182, 0.3919, 0.2462]], "relaxed_in": "r²SCAN+U (U = 1.7 eV on Mn)", "starting_structure": "a calculated one from the Materials Project"}, "values": {"filled_shells": {"Mn 3d": {"electrons_per_atom": 4.5, "centre_eV": -3.5, "lower_mark_eV": -4.8, "upper_mark_eV": -0.4}, "F 2p": {"electrons_per_atom": 5.6, "centre_eV": -1.99, "lower_mark_eV": -4.3, "upper_mark_eV": -0.6}}, "shares_within_0.3_eV_of_the_valence_band_top_percent": {"F 2p": 71, "Mn 3d": 27, "the rest": 1}, "shares_within_0.3_eV_of_the_conduction_band_bottom_percent": {"Mn 3d": 60, "F 2p": 35, "the rest": 5}, "shares_of_the_highest_filled_state_percent": {"F 2p": 71, "Mn 3d": 28, "the rest": 1}, "shares_of_the_lowest_empty_state_percent": {"Mn 3d": 61, "F 2p": 32, "the rest": 7}, "other_spins_edge_below_the_valence_band_top_eV": 0.46, "other_spins_edge_above_the_conduction_band_bottom_eV": 0.79, "top_and_bottom_have_opposite_spins": false}, "ground_state": {"method": "r²SCAN+U", "program": "our DFT code", "energy_above_hull_meV_per_atom": 0, "magnetic_order": "ferromagnetic", "kind_of_order_is_decided_in_this_method": false}, "notes_on_the_results": {"notes": ["The remaining notes are on the crystal's structure and ground state.", "The magnetic order is undecided, since the lowest states are too close to rank with confidence.", "The gap depends on the order: in r²SCAN+U and on the same k-points, another state, with opposed spins and no net moment, has a gap that is 0.13 eV wider."]}, "run_times": {"this_property": ["Our DFT code, r²SCAN+U single point with density of states (8 atoms, 6×6×6 k-mesh, 14×14×14 k-mesh for the density of states, spin-polarised): 17 s on 16 vCPUs (AMD EPYC)."]}}